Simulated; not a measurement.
{"formula": "NaPdInF6", "space_group": "P-31c", "property": "magnetic ground state among collinear orders", "method": {"name": "r²SCAN", "program": "dft", "known_error": "On insulators without a U in our tests, it told rightly whether a magnet has a net moment or is an antiferromagnet in 124 of 135, missed measured ordered moments by 0.4 μB on average, and gave an order to 9 of 22 that really have none. Its competing phases and elements may have used any of our builds. Put on one zero, their energies agreed within 0.13 meV per atom in nine of ten, but about one magnetic run in fifty ended in another state."}, "notes": ["The moments are spins alone, and a site's is that within a sphere whose radius is about 0.4 of its atom's shortest bond.", "This is the lowest state found from seven collinear starts."], "caution": "Some of these results are doubtful; see the notes after them.", "values": {"magnetic_order": "ferromagnetic", "kind_of_order_is_decided_in_this_method": false, "net_moment_μB_per_formula_unit": 2.0, "magnetisation_T": 0.18, "site_moments_μB": {"Pd": 1.43, "F": 0.07}}, "structure": {"cell": {"a": 5.635, "c": 9.322}, "sites": [["Na", "2b", 0, 0, 0], ["Pd", "2c", "1/3", "2/3", 0.25], ["In", "2d", "2/3", "1/3", 0.25], ["F", "12i", 0.0128, 0.3555, 0.6327]], "relaxed_in": "r²SCAN", "starting_structure": "a calculated one from the Alexandria database"}, "ground_state": {"method": "r²SCAN", "program": "dft", "energy_above_hull_meV_per_atom": 33}, "notes_on_the_results": {"notes": ["The lowest orders that were compared lie within 1 meV per magnetic atom of each other, so in this method the crystal would order only below about 10 K, if at all, unless other pairs of spins couple more strongly.", "The magnetic order is undecided, since the lowest states are too close to rank with confidence. One of them has opposed spins and no net moment, and the values are for another.", "Without a U, the gap in r²SCAN of a compound with moments on an open d shell can be several times too narrow."]}}